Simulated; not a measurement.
{"formula": "Bi2ScGaO6", "space_group": "P2_1/c", "property": "phonon spectrum", "method": {"name": "harmonic phonons by finite displacements in r²SCAN", "program": "Our DFT code for the forces and phonopy 4.13 for the interpolation, with our own scripts for the force constants and sums", "known_error": "In our tests of r²SCAN, 11 of 136 crystals with a measured structure had an imaginary mode, and in 7 crystals whose lowest mode was at 20i to 73i cm⁻¹, VASP's lay within 9 cm⁻¹ of it."}, "notes": ["The force constants are from frozen waves at 8 distinct wavevectors, on a superlattice that is at least 10 Å across.", "The LO–TO splitting is from Born charges and ε∞ found by perturbation theory in our DFT code with r²SCAN.", "The zone's boundary is listed only where a wave doubles the cell.", "The dispersion's lines are in the reciprocal axes of the conventional cell, and run from Γ up to the wave that doubles the primitive cell. A point with * is interpolated, which is least sure for the lowest branches, and can make a real mode imaginary. At ζ = 0 the longitudinal modes have their shift for that direction.", "A negative frequency is an imaginary one.", "Wavevectors q are in the reciprocal axes of the conventional cell.", "The vibrations are calculated without spin–orbit coupling, which can shift them with such heavy atoms.", "The remaining notes are on the crystal's structure and ground state.", "With spin–orbit coupling a gap in r²SCAN is usually too narrow, so it needn't be nearer the real one than the gap without."], "caution": "Some of these results are doubtful; see the notes after them.", "structure": {"cell": {"a": 5.471, "b": 5.72, "c": 9.592, "beta": 124.7}, "sites": [["Bi", "4e", 0.2405, 0.0448, 0.749], ["Sc", "2a", 0, 0, 0], ["Ga", "2d", 0.5, 0, 0.5], ["O", "4e", 0.1511, 0.1905, 0.4528], ["O", "4e", 0.2667, 0.7036, 0.4514], ["O", "4e", 0.3575, 0.0289, 0.2571]], "relaxed_in": "r²SCAN", "starting_structure": "a calculated one from the Alexandria database"}, "values": {"has_imaginary_modes": true, "most_imaginary_frequency_cm-1": -34, "most_imaginary_at": "q = (1/2, 0, 0)", "highest_frequency_cm-1": 642, "optical_frequencies_at_gamma_cm-1": [39, 59, 61, 70, 73, 73, 81, 101, 104, 106, 112, 129, 141, 160, 187, 203, 217, 227, 229, 231, 234, 244, 246, 252, 267, 293, 293, 294, 296, 300, 305, 307, 318, 329, 329, 329, 332, 337, 359, 362, 382, 391, 415, 425, 432, 437, 456, 482, 482, 489, 497, 511, 520, 526, 584, 614, 642], "frequencies_at_zone_boundary_cm-1": {"q = (1/2, 0, 0)": [-34, 19, 52, 60, 62, 71, 73, 76, 79, 83, 83, 87, 122, 132, 171, 176, 184, 193, 196, 204, 216, 218, 232, 239, 240, 247, 255, 264, 265, 266, 276, 288, 289, 293, 301, 304, 324, 327, 330, 332, 361, 364, 373, 385, 406, 412, 422, 430, 471, 473, 495, 497, 497, 498, 517, 531, 617, 617, 622, 628], "q = (1/2, 1/2, 1/2)": [32, 32, 56, 56, 58, 58, 60, 60, 69, 69, 122, 122, 149, 149, 161, 161, 178, 178, 183, 183, 210, 210, 216, 216, 227, 227, 250, 250, 266, 266, 288, 288, 307, 307, 329, 329, 333, 333, 351, 351, 353, 353, 368, 368, 421, 421, 444, 444, 478, 478, 484, 484, 511, 511, 533, 533, 583, 583, 624, 624], "q = (0, 1/2, 0)": [33, 33, 62, 62, 64, 64, 70, 70, 80, 80, 97, 97, 149, 149, 170, 170, 179, 179, 188, 188, 204, 204, 239, 239, 244, 244, 257, 257, 268, 268, 276, 276, 312, 312, 323, 323, 336, 336, 350, 350, 365, 365, 367, 367, 414, 414, 441, 441, 459, 459, 497, 497, 504, 504, 512, 512, 605, 605, 625, 625], "q = (0, 1/2, 1/2)": [34, 34, 49, 49, 66, 66, 76, 76, 87, 87, 95, 95, 156, 156, 163, 163, 185, 185, 189, 189, 209, 209, 245, 245, 248, 248, 257, 257, 265, 265, 285, 285, 302, 302, 316, 316, 342, 342, 347, 347, 363, 363, 364, 364, 414, 414, 430, 430, 478, 478, 481, 481, 495, 495, 505, 505, 618, 618, 626, 626], "q = (1/2, 1/2, 0)": [39, 39, 40, 40, 65, 65, 66, 66, 92, 92, 99, 99, 142, 142, 158, 158, 171, 171, 173, 173, 199, 199, 215, 215, 255, 255, 258, 258, 264, 264, 280, 280, 304, 304, 309, 309, 345, 345, 352, 352, 359, 359, 365, 365, 427, 427, 450, 450, 475, 475, 481, 481, 504, 504, 516, 516, 610, 610, 616, 616], "q = (1/2, 0, 1/2)": [41, 41, 53, 53, 62, 62, 67, 67, 80, 80, 95, 95, 123, 123, 143, 143, 190, 190, 198, 198, 217, 217, 226, 226, 236, 236, 255, 255, 271, 271, 288, 288, 298, 298, 317, 317, 334, 334, 350, 350, 354, 354, 371, 371, 408, 408, 427, 427, 468, 468, 493, 493, 512, 512, 525, 525, 598, 598, 631, 631], "q = (0, 0, 1/2)": [48, 48, 56, 56, 61, 61, 78, 78, 89, 89, 105, 105, 123, 123, 138, 138, 194, 194, 217, 217, 227, 227, 232, 232, 244, 244, 268, 268, 275, 275, 281, 281, 307, 307, 310, 310, 329, 329, 344, 344, 376, 376, 377, 377, 416, 416, 440, 440, 459, 459, 485, 485, 500, 500, 509, 509, 594, 594, 633, 633]}, "dispersion_cm-1": {"(ζ, 0, 0)": {"ζ = 0": [0, 0, 0, 59, 60, 61, 73, 73, 75, 81, 101, 106, 112, 129, 141, 160, 171, 187, 203, 218, 227, 229, 231, 242, 244, 252, 267, 286, 293, 293, 295, 296, 300, 305, 307, 318, 329, 329, 329, 332, 359, 362, 382, 391, 415, 425, 432, 435, 456, 475, 482, 489, 493, 497, 518, 526, 584, 597, 614, 642], "ζ = 1/4*": [31, 40, 46, 52, 68, 69, 71, 80, 83, 88, 92, 101, 106, 125, 159, 161, 172, 190, 190, 191, 227, 230, 234, 239, 245, 250, 254, 264, 277, 284, 292, 295, 295, 299, 300, 310, 323, 325, 339, 343, 350, 371, 377, 383, 410, 412, 429, 448, 454, 475, 487, 490, 504, 508, 515, 518, 600, 606, 620, 638], "ζ = 1/2": [-34, 19, 52, 60, 62, 71, 73, 76, 79, 83, 83, 87, 122, 132, 171, 176, 184, 193, 196, 204, 216, 218, 232, 239, 240, 247, 255, 264, 265, 266, 276, 288, 289, 293, 301, 304, 324, 327, 330, 332, 361, 364, 373, 385, 406, 412, 422, 430, 471, 473, 495, 497, 497, 498, 517, 531, 617, 617, 622, 628]}, "(0, ζ, 0)": {"ζ = 0": [0, 0, 0, 39, 59, 61, 70, 73, 73, 81, 101, 104, 106, 129, 141, 160, 166, 188, 203, 217, 227, 230, 234, 244, 245, 246, 267, 289, 293, 294, 295, 300, 300, 307, 318, 328, 329, 329, 332, 337, 355, 359, 382, 391, 415, 425, 432, 432, 437, 460, 482, 489, 496, 511, 520, 523, 584, 606, 614, 642], "ζ = 1/4*": [30, 36, 39, 63, 65, 68, 73, 73, 79, 81, 92, 100, 109, 135, 155, 170, 171, 186, 190, 207, 208, 231, 236, 239, 243, 255, 262, 263, 271, 287, 289, 290, 305, 315, 320, 324, 331, 331, 340, 348, 354, 362, 377, 380, 412, 419, 428, 447, 449, 465, 479, 498, 498, 508, 514, 520, 597, 605, 614, 639], "ζ = 1/2": [33, 33, 62, 62, 64, 64, 70, 70, 80, 80, 97, 97, 149, 149, 170, 170, 179, 179, 188, 188, 204, 204, 239, 239, 244, 244, 257, 257, 268, 268, 276, 276, 312, 312, 323, 323, 336, 336, 350, 350, 365, 365, 367, 367, 414, 414, 441, 441, 459, 459, 497, 497, 504, 504, 512, 512, 605, 605, 625, 625]}, "(0, 0, ζ)": {"ζ = 0": [0, 0, 0, 59, 61, 70, 73, 73, 81, 101, 104, 106, 112, 129, 141, 159, 164, 187, 203, 217, 227, 229, 231, 234, 244, 252, 267, 288, 293, 293, 295, 296, 303, 305, 307, 321, 329, 329, 329, 336, 359, 362, 382, 391, 415, 425, 432, 434, 456, 465, 482, 488, 489, 497, 519, 526, 584, 597, 614, 642], "ζ = 1/4*": [32, 33, 52, 55, 58, 70, 71, 79, 80, 93, 99, 110, 116, 126, 137, 154, 176, 194, 207, 219, 224, 228, 233, 234, 243, 257, 257, 278, 280, 284, 290, 295, 301, 306, 312, 314, 323, 334, 338, 341, 364, 368, 380, 387, 415, 420, 433, 442, 452, 475, 476, 486, 489, 501, 516, 518, 588, 596, 621, 640], "ζ = 1/2": [48, 48, 56, 56, 61, 61, 78, 78, 89, 89, 105, 105, 123, 123, 138, 138, 194, 194, 217, 217, 227, 227, 232, 232, 244, 244, 268, 268, 275, 275, 281, 281, 307, 307, 310, 310, 329, 329, 344, 344, 376, 376, 377, 377, 416, 416, 440, 440, 459, 459, 485, 485, 500, 500, 509, 509, 594, 594, 633, 633]}}, "density_of_states": {"bin_width_cm-1": 40, "percent_of_modes": [3, 11, 6, 4, 8, 7, 10, 10, 9, 5, 5, 5, 9, 1, 1, 5, 0], "percent_imaginary": 0.1}, "mean_frequency_cm-1": null, "zero_point_energy_meV_per_atom": null, "vibrational_entropy_J_per_K_mol_atoms": null, "isochoric_heat_capacity_J_per_K_mol_atoms": null}, "ground_state": {"method": "r²SCAN", "program": "our DFT code", "energy_above_hull_meV_per_atom": 57, "magnetic_order": "none"}, "notes_on_the_results": {"notes": ["There are imaginary modes at 1 of the 8 wavevectors that were calculated. The lowest calculated mode is 34i cm⁻¹ at q = (1/2, 0, 0). It has 75% of its kinetic energy on Bi and 24% on O. O moves furthest. So the crystal would distort at 0 K, unless zero-point motion prevents it. Heat can make such a structure stable, which harmonic phonons can't show.", "The optical frequencies at Γ are without the shift of the longitudinal modes, which takes none above the highest.", "The sums over the modes don't count as values, since they need every mode to be real. With every imaginary mode taken as a real one of the same size, the sums over the zone give a mean frequency of 289 cm⁻¹, a zero-point energy of 53.7 meV per atom, and at 298 K an entropy of 24.8 and a heat capacity of 20.7 J/(K·mol of atoms). The lowest gap in the spectrum runs from 391 to 406 cm⁻¹.", "The remaining notes are on the crystal's structure and ground state.", "Without spin–orbit coupling, a wide gap in r²SCAN of an oxide of Bi is typically within about 10% of the measured edge of absorption."]}, "run_times": {"this_property": ["Our DFT code, r²SCAN single point (20 atoms, 64 k-points): 28 s on 4 vCPUs (Intel Xeon).", "Our DFT code, r²SCAN single point, 144 runs: from 5 s (20 atoms, 64 k-points) to 68 s (40 atoms, 32 k-points) on 16 vCPUs, summing to 49 min.", "Our DFT code, r²SCAN DFPT permittivity and Born charges with their ground state (20 atoms, 36 k-points, further k-points of its own for the field's response): 11 s on 16 vCPUs (AMD EPYC).", "phonopy, phonon spectrum and thermal properties from given force constants (20 atoms): 5 s on 4 vCPUs (AMD EPYC).", "phonopy, phonon density of states from given force constants (20 atoms): 3 s on 4 vCPUs (AMD EPYC).", "phonopy, phonon dispersion from given force constants (20 atoms): 2 s on 4 vCPUs (AMD EPYC).", "Together these used 13 vCPU-hours."]}}